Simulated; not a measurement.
{"formula": "K2PbZn2S4", "space_group": "C2/m", "property": "orbital make-up of the electronic states", "method": {"name": "r²SCAN+rVV10, with Löwdin's projections of the states", "program": "our DFT code", "known_error": "In our tests on 61 crystals, our DFT code and VASP agreed within 0.05 eV on a centre and 1 point on a share nine times in ten, but another choice of orbitals often changes a share by 10 to 60% of itself, and typically moves a centre by 0.1 eV, or by 0.3 for an early metal's d and 0.7 for a metal's p."}, "notes": ["Our DFT code projects the states on free atoms' orbitals, made orthogonal by Löwdin's method, and our own script averages over energy, so counts and shares are approximate.", "A shell's centre is the mean energy of the middle 80% of its filled states, over all its element's atoms, and its marks are the means around their 10% and 90% points. Its count includes its share of the bonds, so a formally empty shell has one too.", "In our tests against measurement (in arXiv:1505.05245 and arXiv:2007.11150), r²SCAN put the d states of Zn and Cd 1.6 to 3.2 eV too high.", "Energies are from the valence-band top, and states are counted down to −17 eV. A shell may have gaps between its marks, so its centre is a mean and needn't be a level. Weight in a distant band can pull a mark far out, and the centre too.", "The shares of the highest filled and the lowest empty state are means over any states that are degenerate with them. Those within 0.3 eV can differ, since a flatter band nearby can outweigh that state.", "The rest of the states lies in shells that aren't named, such as most elements' outer s, or in no orbital, as between the atoms. Most metals' empty p shells aren't projected on, so their neighbours' counts and shares take in part of that weight.", "These states are calculated without spin–orbit coupling, which would split Pb 6p.", "The remaining notes are on the crystal's structure and ground state.", "Without spin–orbit coupling, the gap in r²SCAN+rVV10 of a compound of Pb, Bi or Po can be far wider than the real one, as it is in PbTe and Bi₂Te₃.", "With spin–orbit coupling a gap in r²SCAN+rVV10 is usually too narrow, so it needn't be nearer the real one than the gap without."], "structure": {"cell": {"a": 15.568, "b": 3.975, "c": 7.662, "beta": 111.69}, "sites": [["K", "4i", 0.124, 0, 0.537], ["Pb", "2a", 0, 0, 0], ["Zn", "4i", 0.3268, 0, 0.0237], ["S", "4i", 0.2115, 0, 0.1704], ["S", "4i", 0.4702, 0, 0.2504]], "relaxed_in": "r²SCAN+rVV10", "starting_structure": "a calculated one from the Alexandria database"}, "values": {"filled_shells": {"K 3p": {"electrons_per_atom": 6.0, "centre_eV": -13.98, "lower_mark_eV": -14.2, "upper_mark_eV": -13.7}, "Pb 6s": {"electrons_per_atom": 2.0, "centre_eV": -6.89, "lower_mark_eV": -9.6, "upper_mark_eV": -0.7}, "Pb 6p": {"electrons_per_atom": 1.6, "centre_eV": null, "lower_mark_eV": null, "upper_mark_eV": -1.9}, "Zn 3d": {"electrons_per_atom": 10.0, "centre_eV": -6.96, "lower_mark_eV": -7.2, "upper_mark_eV": -6.4}, "S 3p": {"electrons_per_atom": 5.1, "centre_eV": -2.58, "lower_mark_eV": -5.5, "upper_mark_eV": -1.0}}, "shares_within_0.3_eV_of_the_valence_band_top_percent": {"S 3p": 78, "Pb 6s": 15, "Zn 3d": 1, "Pb 6p": 1, "the rest": 5}, "shares_within_0.3_eV_of_the_conduction_band_bottom_percent": {"Pb 6p": 56, "S 3p": 7, "the rest": 36}, "shares_of_the_highest_filled_state_percent": {"S 3p": 76, "Pb 6s": 16, "Zn 3d": 1, "the rest": 6}, "shares_of_the_lowest_empty_state_percent": {"Pb 6p": 57, "S 3p": 5, "the rest": 37}}, "ground_state": {"method": "r²SCAN+rVV10", "program": "our DFT code", "energy_above_hull_meV_per_atom": 30, "magnetic_order": "none"}, "notes_on_the_results": {"notes": ["Part of Pb 6p lies far down, among the s bands, which pull its lower mark down to −12.6 eV, and can pull its centre too, which comes out at −4.56 eV, so neither is given as a value.", "The highest energy at which K 3p holds most of the states is −13.81 eV, and the next band begins 0.05 eV above that."]}, "run_times": {"this_property": ["Our DFT code, r²SCAN+rVV10 single point with density of states (9 atoms, 196 k-points, 1,800-point k-mesh for the density of states): 66 s on 16 vCPUs (Intel Xeon)."]}}